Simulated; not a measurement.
{"subject": "Diffusion of one W adatom on Cu(111) with Zn in a quarter of its top layer", "series": ["Adatoms on Cu(111) with Zn in a quarter of its top layer, in which the adatom changes", "W adatoms on Cu(111), with a solute in a quarter of its top layer, in which the solute changes"], "substrate": "The cell has Cu₆₀Zn₄ and one adatom, in 10.07 × 10.07 Å at 60°, and is 21.7 Å high. It was cut from the fcc crystal (a = 3.561 Å in r²SCAN+rVV10), with close-packed rows along x, and its lowest 32 atoms are held. The added element's arrangement is a chosen model, p(2×2), and wasn't compared with others, such as mixed, clustered or misfitted ones. The clean slab was relaxed in each semilocal method, also from one random shake, which found nothing lower by over 0.02 eV. No other reconstruction was tried, whatever the real face does.", "method": {"r²SCAN+rVV10": "Plane-wave PAW in the DFT code, with a cutoff of 450 eV (the middle of a smooth one), 3 × 3 k-points centred on Γ, Gaussian smearing of 0.15 eV extrapolated to zero, and a dipole correction. Spin is collinear, with a free moment. Each site and saddle is converged to 0.03 eV/Å on DFT's own forces, and each saddle's DFT curvature along its path is negative or nearly zero, unless a doubt says otherwise. Forces had an SCF tolerance of 1e-6 eV an atom, which is looser than the default. Each energy had the default, and the program's search for lower electronic states.", "PBEsol": "Converged in the same way at its own lattice constant (+0.1%), with a cutoff of 420 eV. Its points began at r²SCAN+rVV10's, and it had no search of its own for other sites or paths.", "RPBE": "Converged in the same way at its own lattice constant (+3.2%), with a cutoff of 420 eV. Its points began at r²SCAN+rVV10's, and it had no search of its own for other sites or paths.", "search": "The learned potential PET-MAD-S v1.6.0 and then PET-OMat-S v1.0.0, corrected to this case's 33 r²SCAN+rVV10 points, proposed the structures. From 10 unlike places it found 2 sites and traced 1 path between sites, and 5 exchanges with one surface atom, of which DFT followed the lowest if it came within about 0.6 eV of the hops. Every energy here is DFT's, but which sites a saddle joins, and the stability of each point in other directions, rest on that corrected potential. An exchange that DFT didn't follow can still end far below the adatom's lowest site.", "left_out": "The energies have no zero-point or thermal part, and no spin–orbit coupling. The cell is neutral, and the surface has no defects but those named."}, "known_errors": ["No measurement on a strained, capped, alloyed or partly covered metal was compared. Against 87 measured barriers on flat faces, mostly of metals, r²SCAN+rVV10's median error is 26% (0.08 eV), more often too high than too low, which misses our mark of 20%. Between cases that share an adatom or a substrate and differ by over 0.1 eV, it has the right order in 169 of 186 pairs, with a mean error of 47% of the mean difference. The measurements have errors too, and those of different laboratories sometimes differ severalfold. On the 67 that all three have, the median errors are 25% in r²SCAN+rVV10, 26% in PBEsol and 19% in RPBE.", "Against 26 measured adsorption energies of metal atoms, nearly all on metals, r²SCAN+rVV10's median error is 26% (0.53 eV; always guessing the measured median gives 15%), and it binds too strongly in 21. That misses our mark of 10%.", "A harder search from other starts, begun on another potential, was made for 24 random cases of this sort. It changed none of 31 barriers by over 0.03 eV, and 2 more had a value in only one of the searches. Rearranged structures are only met by chance, and it met one over 0.1 eV below the usual search's lowest in 1 of those cases. In one its lowest site was 1.6 eV (20%) higher.", "In 15 random cases on flat metals, two more layers with a finer k-mesh and more vacuum changed barriers by a mean of 0.01 eV (2% of their mean size) and at most 0.03 eV, and adsorption energies by a mean of 0.04 eV (1% or less of their mean size) and at most 0.14 eV. In 1 case the larger cell gave no barrier. In one more the two cells' lowest sites were unlike structures, 2.8 eV apart.", "In 11 random cases on flat metals, a wider cell changed barriers by a mean of 0.01 eV (3% of their mean size) and at most 0.07 eV, and adsorption energies by a mean of 0.04 eV (1% of their mean size) and at most 0.11 eV. In one more the two cells' lowest sites were unlike structures, 1.1 eV apart."], "meanings": "An adsorption energy is from the clean slab and the free atom, and is negative where the atom binds. A barrier for hopping is the highest saddle on the lowest route that was found from the adatom's lowest site to a copy of it, less that site's energy. A structure counts as rearranged, and not as a site, if an atom of the slab has left its place, or if the adatom lies over 2 Å below where it would touch the slab from above (by covalent radii).", "energies_eV": {"barrier for hopping, in the easiest direction": {"r²SCAN+rVV10": 0.25, "PBEsol": 0.293, "RPBE": 0.228}, "adsorption energy": {"r²SCAN+rVV10": -3.23, "PBEsol": -3.751, "RPBE": -2.708}}, "agreement_between_methods": ["The barrier for hopping spans 0.065 eV among these 3 methods, or 25% of their mean size.", "The adsorption energy spans 1.043 eV among these 3 methods, or 32% of their mean size.", "They agree on the sign of each energy that more than one of them gives."], "rates_per_second": {"about": "At 25, 100, 250 and 400 °C, for crossing one copy of that saddle from the site that its barrier counts from, by transition-state theory with no tunnelling or recrossing. Every method takes r²SCAN+rVV10's prefactors, which treat the adatom alone, on a held slab, as a quantum harmonic oscillator. The prefactors haven't been checked against measurements, and an error of 0.1 eV in a barrier changes a rate 49-fold at 25 °C and 5.6-fold at 400 °C.", "hopping, in the easiest direction": {"prefactor": "1.3e12, 1.3e12, 1.3e12, 1.3e12 (from vibrations of 1.6, 1.7 and 3.4 THz at the site, and 2.1 and 3.5 THz across the saddle)", "r²SCAN+rVV10": "7.7e7, 5.4e8, 5.1e9, 1.7e10", "PBEsol": "1.4e7, 1.4e8, 1.9e9, 8.3e9", "RPBE": "1.8e8, 1.1e9, 8.2e9, 2.5e10", "fastest_over_slowest": "13, 7.5, 4.2, 3.1"}}, "routes_in_r²SCAN+rVV10": {"barrier for hopping, in the easiest direction": "Routes of this height span the whole plane. On the corrected potential one of them has 2 moves, of 2.9 and 2.9 Å, and advances by (-5.0, 0.0) Å."}, "sites_and_saddles_in_r²SCAN+rVV10": {"lowest site": {"place": "an fcc hollow (above no atom of the second layer)", "nearest_neighbours_A": "3 Cu at 2.48", "height_over_the_clean_slab's_outermost_atom_A": 1.8, "most_displaced_atom_of_the_slab": "Zn, by 0.08 Å", "adatom's_Bader_charge_e": 0.25, "adatom's_Hirshfeld_moment_muB": 3.55, "cell's_moment_muB": 3.8, "change_in_the_work_function_eV": -0.6, "atoms_around_the_adatom_A": "W 0.00 0.00 0.00; Cu -1.31 -0.75 -1.97; Cu 1.31 -0.75 -1.97; Cu 0.00 1.52 -1.96; Zn 0.00 -2.87 -1.72; Zn -2.49 1.45 -1.73; Zn 2.50 1.45 -1.73"}, "saddle of the hop": {"energy_over_the_lowest_site_eV": 0.25, "place": "0.3 Å from a bridge", "nearest_neighbours_A": "1 Cu at 2.40, 1 Zn at 2.55, 1 Cu at 2.71", "height_over_the_clean_slab's_outermost_atom_A": 1.83, "most_displaced_atom_of_the_slab": "Cu, by 0.20 Å", "adatom's_Bader_charge_e": 0.23, "adatom's_Hirshfeld_moment_muB": 3.67, "cell's_moment_muB": 3.83, "change_in_the_work_function_eV": -0.61, "adatom's_rough_share_of_the_motion_along_the_path": 0.78, "atoms_around_the_adatom_A": "W 0.00 0.00 0.00; Cu 1.10 0.17 -2.13; Zn -1.67 0.15 -1.93; Cu -0.30 -1.96 -1.85; Cu -0.29 2.25 -1.84; Cu 2.22 -2.03 -1.94; Cu 2.23 2.35 -1.96; Zn 3.51 0.15 -1.82; Cu -2.84 -2.05 -1.97; Cu -0.30 -0.57 -4.03; Cu -2.83 2.35 -1.98"}, "other site 1": {"energy_over_the_lowest_site_eV": 0.046, "place": "an hcp hollow (above an atom of the second layer)", "nearest_neighbours_A": "2 Cu at 2.48, 1 Cu at 2.51", "height_over_the_clean_slab's_outermost_atom_A": 1.82, "most_displaced_atom_of_the_slab": "Zn, by 0.08 Å", "adatom's_Bader_charge_e": 0.25, "adatom's_Hirshfeld_moment_muB": 3.61, "cell's_moment_muB": 3.94, "change_in_the_work_function_eV": -0.62, "atoms_around_the_adatom_A": "W 0.00 0.00 0.00; Cu -1.31 0.69 -1.99; Cu 1.31 0.69 -1.99; Cu 0.00 -1.56 -1.97; Zn 0.00 2.82 -1.75; Zn -2.50 -1.50 -1.76; Zn 2.50 -1.50 -1.76; Cu 0.00 -0.06 -4.02"}}, "clean_surface": {"work_function_eV": {"r²SCAN+rVV10": 4.82, "PBEsol": 4.79, "RPBE": 4.43}, "top_layer's_d_band_centre_from_the_Fermi_level_eV": {"r²SCAN+rVV10": {"Cu": -2.75, "Zn": -7.2}}}, "free_atom": {"moment_muB": {"r²SCAN+rVV10": 6.0, "PBEsol": 6.0, "RPBE": 6.0}, "note": "Each is that method's lowest state, while the real atom has 4 unpaired electrons (by ASE's table)."}, "run_times": ["r²SCAN+rVV10 relaxation of a bulk metal in the DFT code (1 atoms): 8 s on 8 vCPUs (AMD EPYC).", "r²SCAN+rVV10 relaxation of a clean slab (64 atoms): 281 s on 16 vCPUs (AMD EPYC).", "search for sites and paths on the learned potential PET-MAD-S v1.6.0 (65 atoms): 263 s on 8 vCPUs (Intel Xeon).", "r²SCAN+rVV10 single points that steer the search in the DFT code, 11 runs (65 atoms): 99 to 386 s each on 16 vCPUs (AMD EPYC, Intel Xeon).", "search for sites and paths on the learned potential PET-OMat-S v1.0.0, corrected to the DFT points so far, 3 runs (65 atoms): 342 to 418 s each on 8 vCPUs (AMD EPYC).", "r²SCAN+rVV10 points that settle a minimum, and its search for lower states, in the DFT code, 2 runs (65 atoms): 316 to 360 s each on 16 vCPUs (AMD EPYC).", "r²SCAN+rVV10 points that settle a saddle, and its search for lower states, in the DFT code (65 atoms): 852 s on 16 vCPUs (AMD EPYC).", "r²SCAN+rVV10 single point of a clean slab, with the search for lower states, in the DFT code (64 atoms): 391 s on 16 vCPUs (AMD EPYC).", "r²SCAN+rVV10 states of a free atom in the DFT code (1 atoms): 31 s on 8 vCPUs (AMD EPYC).", "r²SCAN+rVV10 single points for the adatom's vibrations in the DFT code, 2 runs (65 atoms): 513 to 689 s each on 16 vCPUs (AMD EPYC, Intel Xeon).", "PBEsol relaxation of a bulk metal in the DFT code (1 atoms): 7 s on 8 vCPUs (AMD EPYC).", "PBEsol relaxation of a clean slab, 2 runs (64 atoms): 31 to 281 s each on 16 vCPUs (AMD EPYC).", "PBEsol single point of a clean slab, with the search for lower states, in the DFT code (64 atoms): 220 s on 16 vCPUs (Intel Xeon).", "PBEsol states of a free atom in the DFT code (1 atoms): 13 s on 8 vCPUs (AMD EPYC).", "PBEsol points that settle a minimum, and its search for lower states, in the DFT code, 2 runs (65 atoms): 662 to 665 s each on 16 vCPUs (Intel Xeon).", "PBEsol points that settle a saddle, and its search for lower states, in the DFT code (65 atoms): 872 s on 16 vCPUs (Intel Xeon).", "RPBE relaxation of a bulk metal in the DFT code (1 atoms): 6 s on 8 vCPUs (AMD EPYC).", "RPBE relaxation of a clean slab, 2 runs (64 atoms): 24 to 179 s each on 16 vCPUs (AMD EPYC).", "RPBE single point of a clean slab, with the search for lower states, in the DFT code (64 atoms): 260 s on 16 vCPUs (AMD EPYC).", "RPBE states of a free atom in the DFT code (1 atoms): 13 s on 8 vCPUs (AMD EPYC).", "RPBE points that settle a minimum, and its search for lower states, in the DFT code, 2 runs (65 atoms): 186 to 262 s each on 16 vCPUs (AMD EPYC).", "RPBE points that settle a saddle, and its search for lower states, in the DFT code (65 atoms): 1,093 s on 16 vCPUs (Intel Xeon)."]}